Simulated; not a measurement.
{"formula": "IrAl3", "space_group": "P6_3/mmc", "property": "vacancy", "of": {"defect": "Al vacancy", "site": ["Al", "4f", "1/3", "2/3", 0.5798], "charge": 0}, "method": {"name": "r²SCAN supercell, relaxed in a fixed cell", "program": "dft", "known_error": "In 25 pure metals the vacancy's energy was 0.3 eV from the measured one on average and up to 1.1 eV off; no alloy or metallic compound was checked, and of magnetic compounds only two oxides, whose O vacancies were 0.3 and 0.9 eV too high."}, "notes": ["It is in a supercell of 64 atoms that repeats every 10.7 Å.", "An element's sites are numbered in the order in which the structure lists them.", "The values leave out spin–orbit coupling."], "caution": "Some of these results are doubtful; see the notes after them.", "values": {"formation_energy_with_its_atom_put_in_its_element_eV": -0.62, "the_same_with_no_atom_moved_eV": 0.96, "element_as": "fcc Al (space group Fm-3m)", "change_of_net_moment_muB": 0.0}, "structure": {"cell": {"a": 4.271, "c": 7.743}, "sites": [["Ir", "2c", "1/3", "2/3", 0.25], ["Al", "2b", 0, 0, 0.25], ["Al", "4f", "1/3", "2/3", 0.5798]], "relaxed_in": "r²SCAN", "starting_structure": "a calculated one from the Materials Project"}, "ground_state": {"method": "r²SCAN", "program": "dft", "energy_above_hull_meV_per_atom": 0, "magnetic_order": "none"}, "notes_on_the_results": {"notes": ["Of the sites that DFT relaxed, the cheapest is Al2. Since its energy is below zero, the perfect crystal would give up some Al to the element.", "Relaxing moves the nearest atoms: 4 Ir by 0.11 Å outwards on average; 7 Al by 0.14 to 0.33 Å inwards.", "The defect shifts the Fermi level of so small a cell, so the energy can lie 0.5 eV above a lone defect's.", "A learned potential (PET-OMat) gave DFT its first guesses, and found no other low minimum by pushing the atoms around this vacancy. From the undistorted crystal, DFT reached the same energy. Also relaxed: Al1, 0.84 eV higher (its largest move is Al's 0.25 Å)."]}, "run_times": {"this_property": ["The learned potential PET-OMat, relaxations of a supercell with a vacancy (63 atoms, 2 defect positions): 36 s on 16 vCPUs (Intel Xeon).", "r²SCAN relaxation in a fixed cell, 4 runs (16 k-points): from 50 s (63 atoms, 4 steps) to 3.9 min (63 atoms, 6 steps) on 16 vCPUs (AMD EPYC), summing to 7.1 min.", "r²SCAN single point, 9 runs (63 atoms): from 23 s (16 k-points) to 4.0 min (144 k-points) on 16 vCPUs, summing to 16 min.", "r²SCAN single point, 2 runs (8 atoms): 5 s (128 k-points) and 20 s (1,152 k-points) on 4 vCPUs (AMD EPYC).", "Together these used 6.4 vCPU-hours.", "Its runs, timed or not, include those on the perfect crystal, but not any shared ones behind its element's energy."]}}